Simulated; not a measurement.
{"formula": "C15H12ClNO5", "space_group": "P-1", "property": "electric field gradients and quadrupole couplings", "method": {"name": "r²SCAN+rVV10", "program": "dft", "known_error": "In our tests on 74 crystals, 83 quadrupole couplings of various elements lay typically 10% from the measured ones, and within 25% four times in five, though small ones can be far off."}, "notes": ["The gradients are for atoms at rest. Vzz is the tensor's principal value of largest size. A coupling is the size of eQVzz/h, for the isotope's tabulated quadrupole moment Q (Stone, IAEA, INDC(NDS)-0833, 2021). A site's number counts its element's sites in the structure's order.", "Our tests had no ²H, and no ¹⁴N in a molecule. Where water or a CH₃, NH₃ or NH₄ group turns, a measured coupling is an average, and can be far smaller.", "The remaining notes are on the crystal's structure and ground state.", "In a crystal of molecules, the gap in r²SCAN+rVV10 was typically 35 to 45% narrower than by G₀W₀ in our tests."], "values": {"sites": {"C1": {"Vzz_1e21_V_per_m2": 0.85, "asymmetry": 0.77}, "C2": {"Vzz_1e21_V_per_m2": 2.32, "asymmetry": 0.43}, "C3": {"Vzz_1e21_V_per_m2": 3.17, "asymmetry": 0.27}, "C4": {"Vzz_1e21_V_per_m2": -3.14, "asymmetry": 0.42}, "C5": {"Vzz_1e21_V_per_m2": 3.2, "asymmetry": 0.01}, "C6": {"Vzz_1e21_V_per_m2": 5.47, "asymmetry": 0.27}, "C7": {"Vzz_1e21_V_per_m2": 2.15, "asymmetry": 0.48}, "C8": {"Vzz_1e21_V_per_m2": -3.2, "asymmetry": 0.49}, "C9": {"Vzz_1e21_V_per_m2": 3.75, "asymmetry": 0.05}, "C10": {"Vzz_1e21_V_per_m2": 3.47, "asymmetry": 0.11}, "C11": {"Vzz_1e21_V_per_m2": 3.31, "asymmetry": 0.13}, "C12": {"Vzz_1e21_V_per_m2": 3.39, "asymmetry": 0.22}, "C13": {"Vzz_1e21_V_per_m2": 2.69, "asymmetry": 0.24}, "C14": {"Vzz_1e21_V_per_m2": 3.06, "asymmetry": 0.09}, "C15": {"Vzz_1e21_V_per_m2": 3.36, "asymmetry": 0.71}, "H1": {"Vzz_1e21_V_per_m2": 2.79, "asymmetry": 0.02, "isotope": "2H", "quadrupole_coupling_size_MHz": 0.193, "highest_NQR_line_MHz": 0.146}, "H2": {"Vzz_1e21_V_per_m2": 2.89, "asymmetry": 0.03, "isotope": "2H", "quadrupole_coupling_size_MHz": 0.2, "highest_NQR_line_MHz": 0.152}, "H3": {"Vzz_1e21_V_per_m2": 2.78, "asymmetry": 0.03, "isotope": "2H", "quadrupole_coupling_size_MHz": 0.192, "highest_NQR_line_MHz": 0.146}, "H4": {"Vzz_1e21_V_per_m2": 2.76, "asymmetry": 0.05, "isotope": "2H", "quadrupole_coupling_size_MHz": 0.191, "highest_NQR_line_MHz": 0.145}, "H5": {"Vzz_1e21_V_per_m2": 2.83, "asymmetry": 0.06, "isotope": "2H", "quadrupole_coupling_size_MHz": 0.195, "highest_NQR_line_MHz": 0.149}, "H6": {"Vzz_1e21_V_per_m2": 2.75, "asymmetry": 0.04, "isotope": "2H", "quadrupole_coupling_size_MHz": 0.19, "highest_NQR_line_MHz": 0.145}, "H7": {"Vzz_1e21_V_per_m2": 2.86, "asymmetry": 0.06, "isotope": "2H", "quadrupole_coupling_size_MHz": 0.198, "highest_NQR_line_MHz": 0.151}, "H8": {"Vzz_1e21_V_per_m2": 2.88, "asymmetry": 0.03, "isotope": "2H", "quadrupole_coupling_size_MHz": 0.199, "highest_NQR_line_MHz": 0.151}, "H9": {"Vzz_1e21_V_per_m2": 2.89, "asymmetry": 0.03, "isotope": "2H", "quadrupole_coupling_size_MHz": 0.2, "highest_NQR_line_MHz": 0.151}, "H10": {"Vzz_1e21_V_per_m2": 2.9, "asymmetry": 0.05, "isotope": "2H", "quadrupole_coupling_size_MHz": 0.2, "highest_NQR_line_MHz": 0.153}, "H11": {"Vzz_1e21_V_per_m2": 2.89, "asymmetry": 0.05, "isotope": "2H", "quadrupole_coupling_size_MHz": 0.199, "highest_NQR_line_MHz": 0.152}, "H12": {"Vzz_1e21_V_per_m2": 2.38, "asymmetry": 0.12, "isotope": "2H", "quadrupole_coupling_size_MHz": 0.164, "highest_NQR_line_MHz": 0.128}, "O1": {"Vzz_1e21_V_per_m2": -22.4, "asymmetry": 0.63, "isotope": "17O", "quadrupole_coupling_size_MHz": 13.9, "highest_NQR_line_MHz": 3.9}, "O2": {"Vzz_1e21_V_per_m2": 12.6, "asymmetry": 0.15, "isotope": "17O", "quadrupole_coupling_size_MHz": 7.81, "highest_NQR_line_MHz": 2.33}, "O3": {"Vzz_1e21_V_per_m2": -16.6, "asymmetry": 0.09, "isotope": "17O", "quadrupole_coupling_size_MHz": 10.3, "highest_NQR_line_MHz": 3.07}, "O4": {"Vzz_1e21_V_per_m2": -22.1, "asymmetry": 0.65, "isotope": "17O", "quadrupole_coupling_size_MHz": 13.7, "highest_NQR_line_MHz": 3.83}, "O5": {"Vzz_1e21_V_per_m2": -14.7, "asymmetry": 0.09, "isotope": "17O", "quadrupole_coupling_size_MHz": 9.11, "highest_NQR_line_MHz": 2.73}, "N": {"Vzz_1e21_V_per_m2": -2.4, "asymmetry": 0.02, "isotope": "14N", "quadrupole_coupling_size_MHz": 1.19, "highest_NQR_line_MHz": 0.897}, "Cl": {"Vzz_1e21_V_per_m2": 37.0, "asymmetry": 0.21, "Vzz_axis": "towards a neighbouring C", "isotope": "35Cl", "quadrupole_coupling_size_MHz": 73.0, "highest_NQR_line_MHz": 36.8}}}, "structure": {"cell": {"a": 5.744, "b": 10.329, "c": 11.813, "alpha": 83.31, "beta": 78.29, "gamma": 81.42}, "sites": [["C", "2i", 0.0184, 0.3629, 0.2506], ["C", "2i", 0.0323, 0.5742, 0.3429], ["C", "2i", 0.0531, 0.9977, 0.1818], ["C", "2i", 0.0639, 0.2239, 0.8992], ["C", "2i", 0.0609, 0.7697, 0.4312], ["C", "2i", 0.1524, 0.4706, 0.2663], ["C", "2i", 0.1595, 0.8194, 0.0551], ["C", "2i", 0.1676, 0.0465, 0.7782], ["C", "2i", 0.1782, 0.2276, 0.5132], ["C", "2i", 0.1649, 0.6713, 0.3597], ["C", "2i", 0.2078, 0.422, 0.6017], ["C", "2i", 0.212, 0.9306, 0.0974], ["C", "2i", 0.2293, 0.1554, 0.8172], ["C", "2i", 0.3118, 0.3231, 0.5299], ["C", "2i", 0.3472, 0.7613, 0.9604], ["H", "2i", 0.0423, 0.6901, 0.6657], ["H", "2i", 0.0998, 0.0813, 0.2152], ["H", "2i", 0.1415, 0.5971, 0.7848], ["H", "2i", 0.1347, 0.2957, 0.1927], ["H", "2i", 0.1648, 0.8444, 0.4438], ["H", "2i", 0.2613, 0.1509, 0.4572], ["H", "2i", 0.3139, 0.4953, 0.6152], ["H", "2i", 0.3502, 0.6669, 0.3155], ["H", "2i", 0.3838, 0.9645, 0.0636], ["H", "2i", 0.4028, 0.1871, 0.7833], ["H", "2i", 0.498, 0.3191, 0.4869], ["H", "2i", 0.4795, 0.604, 0.8866], ["O", "2i", 0.2823, 0.8861, 0.6502], ["O", "2i", 0.3514, 0.6348, 0.9536], ["O", "2i", 0.3628, 0.4748, 0.2176], ["O", "2i", 0.4592, 0.9852, 0.3393], ["O", "2i", 0.4848, 0.8295, 0.8967], ["N", "2i", 0.3431, 0.9773, 0.6901], ["Cl", "2i", 0.1528, 0.3607, 0.9403]], "relaxed_in": "r²SCAN+rVV10", "starting_structure": "a measured one from the Crystallography Open Database"}, "ground_state": {"method": "r²SCAN+rVV10", "program": "dft", "energy_above_hull_meV_per_atom": 336, "magnetic_order": "none"}, "notes_on_the_results": {"notes": ["By Löwdin's projections, Cl's p orbital along the axis of Vzz holds 1.25 electrons, and the two across it 1.93 each on average. These counts move charge from anions to cations, so they compare only between sites with like neighbours, and to about 0.03 electron. In our tests such counts followed large changes of a gradient, but not always those of about 10%."]}, "run_times": {"this_property": ["r²SCAN+rVV10 single point with electric field gradients (68 atoms, 72 k-points): 45 s on 16 vCPUs (Intel Xeon).", "r²SCAN+rVV10 single point (68 atoms, 72 k-points): 69 s on 16 vCPUs (Intel Xeon).", "Together these used 30 vCPU-minutes."]}}